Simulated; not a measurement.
{"formula": "YbRu2P2", "space_group": "I4/mmm", "property": "relaxed structure and formation energy", "method": {"name": "r²SCAN", "program": "dft", "known_error": "On compounds other than oxides and halides in our tests, it missed measured formation enthalpies by 0.06 eV per atom and volumes by 1.6% on average."}, "notes": ["The values with spin–orbit coupling rest on a further run, with no atom moved. All the others leave it out.", "The hull is built from a list of measured and predicted phases of these elements, in the same method. Most of those were relaxed by a learned potential and then loosely by DFT, which in a few left the potential's cell as it was.", "In our tests the cohesive energies of 22 transition metals missed by 0.4 eV per atom on average, and a compound carries its elements' errors in proportion.", "The states at the Fermi level are averaged over about 0.1 eV.", "The formation energy is relative to fcc Yb, hcp Ru and black P (measured enthalpies usually start from red P or else from white P, which lies higher).", "Our list of phases has no other structure of this formula, so none was compared.", "r²SCAN binds trivalent Yb too weakly, by about 0.6 eV for each Yb atom beyond its usual error, and divalent YbCl₂ by 0.4, in our tests against measurement. It also puts Yb's filled 4f levels too high, which narrows the gap of a compound of divalent Yb or closes it."], "caution": "Some of these results are doubtful; see the notes after them.", "structure": {"cell": {"a": 4.031, "c": 9.579}, "sites": [["Yb", "2a", 0, 0, 0], ["Ru", "4d", 0, 0.5, 0.25], ["P", "4e", 0, 0, 0.3719]], "relaxed_in": "r²SCAN", "before_relaxation": {"source": "a calculated one from the Materials Project", "space_group": "I4/mmm", "cell": {"a": 4.068, "c": 9.611}, "sites": [["Yb", "2a", 0, 0, 0], ["Ru", "4d", 0, 0.5, 0.25], ["P", "4e", 0, 0, 0.3699]]}}, "values": {"formation_energy_eV_per_atom": -1.093, "energy_above_hull_meV_per_atom": 0, "cohesive_energy_eV_per_atom": 5.37, "band_gap_eV": 0.0, "states_at_fermi_level_per_eV_per_atom": 0.45, "unenhanced_sommerfeld_coefficient_mJ_per_K2_per_mol_of_atoms": 1.07, "density_g_per_cm3": 9.33, "volume_Å3_per_atom": 15.56, "magnetic_order": "none", "formation_energy_with_spin_orbit_eV_per_atom": -1.096, "band_gap_with_spin_orbit_eV": 0.0, "states_at_fermi_level_with_spin_orbit_per_eV_per_atom": 0.75, "dimensions_of_bonding": 3, "is_polar": false, "nearest_neighbours_Å": {"Ru–P": 2.33, "Yb–P": 3.1}, "neighbours": {"Yb": "8 P at 3.10 Å and 8 Ru at 3.13 Å [2 more P at 3.56 Å]", "Ru": "4 P at 2.33 Å, 4 Ru at 2.85 Å and 4 Yb at 3.13 Å [RuP₄ tetrahedron, angles 105 to 120°]", "P": "4 Ru at 2.33 Å, 1 P at 2.45 Å and 4 Yb at 3.10 Å"}, "lowest_mixture_of_other_formulas": [{"formula": "Yb5Ru19P12", "space_group": "P-62m", "share_of_atoms": 0.697, "formation_energy_eV_per_atom": -0.856, "structure_is_from": "the Materials Project"}, {"formula": "YbP", "space_group": "Fm-3m", "share_of_atoms": 0.206, "formation_energy_eV_per_atom": -1.438, "structure_is_from": "the Materials Project"}, {"formula": "RuP2", "space_group": "Pnnm", "share_of_atoms": 0.097, "formation_energy_eV_per_atom": -0.69, "structure_is_from": "the Materials Project"}], "energy_above_that_mixture_meV_per_atom": -132}, "notes_on_the_results": {"notes": ["DFT reaches this structure both by itself and after a learned potential has taken the relaxation's first steps. No distortion of lower symmetry was looked for, except any that an order of spins or orbitals brings, so the crystal may be unstable against one.", "Through its 8 P, Yb shares faces with 4 Yb, edges with 4 Yb and 8 Ru, and corners with 16 Ru. Through its 4 P, Ru shares edges with 4 Yb and 4 Ru, and corners with 8 Yb and 4 Ru (Ru–P–Ru 120°).", "The relaxed crystal is itself among the listed phases, one from the Materials Project, and the Materials Project or the COD lists a sample in its space group.", "No lower state came from starting with parallel or opposed spins.", "Spin–orbit coupling's change in the states at the Fermi level is so large that it may come from a sharp peak in the density of states, and is then unreliable."]}, "run_times": {"relaxation_and_ground_state": ["r²SCAN single point, 12 runs: from 5 s (5 atoms, 400 k-points, light settings) to 2.3 min (10 atoms, 196 k-points, spin-polarised, light settings) on 4 vCPUs (AMD EPYC), summing to 6.0 min.", "r²SCAN single point (10 atoms, 256 k-points, spin-polarised, light settings): 74 s on 16 vCPUs (AMD EPYC).", "r²SCAN relaxation, 5 runs (5 atoms): from 12 s (512 k-points, 2 steps) to 1.9 min (512 k-points, spin-polarised, 6 steps) on 4 vCPUs (AMD EPYC), summing to 5.7 min.", "r²SCAN single point with band energies (5 atoms, 576 k-points, bands at 284 k-points): 12 s on 4 vCPUs (AMD EPYC).", "r²SCAN single point with density of states (5 atoms, 243 k-points, 1,944-point k-mesh for the density of states): 7 s on 4 vCPUs (AMD EPYC).", "r²SCAN+SOC single point with density of states (5 atoms, 243 k-points, 1,944-point k-mesh for the density of states): 21 s on 16 vCPUs (AMD EPYC).", "Together these used 73 vCPU-minutes."]}}